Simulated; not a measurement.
{"formula": "C12H8O10P2W2", "space_group": "P-1", "property": "Bader charges", "method": {"name": "r²SCAN+rVV10, with Bader's analysis of the density", "program": "our DFT code", "known_error": "In our tests on over 100 crystals, our DFT code's and VASP's mean charges of an element differed by 0.01 e in the median, and by about 0.3 e at most, in perchlorates, where our DFT code's match a calculation with all the electrons."}, "notes": ["Sites are numbered by element in the order of the structure's list, and are given only where an element's atoms differ by 0.05 e or more.", "A Bader charge is not an oxidation state: in a salt it's usually smaller, and in an alloy it also counts how the atoms share the space.", "Our own script averages the atoms' charges, and gives any maximum of the density on a bond between two like atoms of a non-metal or metalloid to those atoms.", "The values leave out spin–orbit coupling.", "The remaining notes are on the crystal's structure and ground state.", "In a crystal of molecules, the gap in r²SCAN+rVV10 was typically 35 to 45% narrower than by G₀W₀ in our tests."], "values": {"mean_charges_e": {"W": 1.53, "H": -0.07, "C": 0.61, "P": 1.07, "O": -1.2}, "charges_of_unlike_sites_e": {"H1": 0.06, "H2": -0.49, "H3": 0.09, "H4": 0.06, "C1": 0.84, "C2": 0.85, "C3": 0.87, "C4": 0.87, "C5": -0.66, "C6": 0.89}, "mean_basin_volumes_Å3": {"W": 13.6, "H": 7.2, "C": 11.4, "P": 14.5, "O": 19.4}}, "structure": {"cell": {"a": 6.532, "b": 7.984, "c": 9.435, "alpha": 83.49, "beta": 75.37, "gamma": 75.43}, "sites": [["W", "2i", 0.1961, 0.2049, 0.2786], ["H", "2i", 0.2709, 0.7547, -0.0065], ["H", "2i", 0.2901, 0.1572, 0.9152], ["H", "2i", 0.2973, 0.7834, 0.1722], ["H", "2i", 0.4701, 0.6066, 0.0721], ["C", "2i", 0.0282, 0.9159, 0.7495], ["C", "2i", 0.0208, 0.2737, 0.4782], ["C", "2i", 0.0336, 0.4315, 0.1956], ["C", "2i", 0.3628, 0.9811, 0.3652], ["C", "2i", 0.385, 0.7422, 0.0629], ["C", "2i", 0.4227, 0.3297, 0.3015], ["P", "2i", 0.4108, 0.1351, 0.0231], ["O", "2i", 0.0593, 0.4391, 0.8479], ["O", "2i", 0.081, 0.683, 0.4077], ["O", "2i", 0.1566, 0.9822, 0.7674], ["O", "2i", 0.4568, 0.8562, 0.4141], ["O", "2i", 0.4523, 0.5979, 0.6863]], "relaxed_in": "r²SCAN+rVV10", "starting_structure": "a measured one from the Crystallography Open Database"}, "ground_state": {"method": "r²SCAN+rVV10", "program": "our DFT code", "energy_above_hull_meV_per_atom": 490, "magnetic_order": "none"}, "notes_on_the_results": {"notes": ["The basins leave out 3% of the cell, where the density is under 0.001 electrons per bohr³."]}, "run_times": {"this_property": ["Our DFT code, r²SCAN+rVV10 single point with Bader charges (34 atoms, 96 k-points): 34 s on 16 vCPUs (AMD EPYC)."]}}